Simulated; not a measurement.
{"series": "adsorption of a growth species, as the face changes (reaction: InCH₃(g) → InCH₃*; crystal: GaN; cover: H)", "what_changes": "the face", "about": "These values are gathered from the members' own records, and the series may have further members that aren't given here. A pair of members is compared in the methods that have both. The methods disagree on it if two put it in opposite orders, each by more than any stated margin, and it's otherwise too close to tell if one is within that margin. Signs are counted likewise. A percentage is null where the mean size is within the margin. Agreement between methods doesn't show that they're right.", "quantities": [{"quantity": "the adsorption energy, in eV", "methods_and_checks": ["Plane-wave PAW DFT on slabs in the DFT code, with no zero-point terms. A learned potential proposed the structures, r²SCAN+rVV10 converged them, and any other method is a single point on those. This sort of step hasn't been checked against measurements. Where 17 of our saddles' energies from the gas were set against experiments, mostly for small molecules on silicon and metals, r²SCAN+rVV10 was off by 0.38 eV on average (70% of their mean size), and too low in 16. On the same structures the error was 0.30 eV (55%) in rev-vdW-DF2, 0.28 eV (51%) in RPBE. RPBE has no dispersion term, so can put a state that dispersion binds, as it does a large adsorbed molecule, far too high. The methods' agreement is therefore also counted without it."], "members": [{"member": "(000-1), with one top atom in four uncovered", "r²SCAN+rVV10": -1.29, "HSE06-D3(BJ)": -1.38, "rev-vdW-DF2": -1.07, "RPBE": -0.38, "ωB97M-V": -1.23}, {"member": "(0001), with one top atom in four uncovered", "r²SCAN+rVV10": -2.35, "HSE06-D3(BJ)": -2.42, "rev-vdW-DF2": -1.97, "RPBE": -1.37, "ωB97M-V": -2.21}, {"member": "(0001)-2×2 with N adatoms", "note": "Its own record lists a doubt. It opens a bond of the surface's as it binds.", "r²SCAN+rVV10": -2.02, "HSE06-D3(BJ)": -2.1, "rev-vdW-DF2": -1.64, "RPBE": -1.08, "ωB97M-V": -1.97}], "agreement": {"margin": 0.03, "all methods but RPBE": {"on_each_member's_sign": {"agree": 3, "disagree": 0}, "on_each_pair's_order": {"agree": 3, "disagree": 0}}, "all methods": {"on_each_member's_sign": {"agree": 3, "disagree": 0}, "on_each_pair's_order": {"agree": 3, "disagree": 0}}, "HSE06-D3(BJ) against r²SCAN+rVV10": {"on_each_member's_sign": {"agree": 3, "disagree": 0}, "on_each_pair's_order": {"agree": 3, "disagree": 0}, "mean_difference": -0.08, "mean_absolute_difference_as_percent_of_the_mean_size": 4.2, "mean_absolute_difference_in_changes_between_members_as_percent_of_their_mean_size": 1.9}, "rev-vdW-DF2 against r²SCAN+rVV10": {"on_each_member's_sign": {"agree": 3, "disagree": 0}, "on_each_pair's_order": {"agree": 3, "disagree": 0}, "mean_difference": 0.327, "mean_absolute_difference_as_percent_of_the_mean_size": 17.3, "mean_absolute_difference_in_changes_between_members_as_percent_of_their_mean_size": 15.1}, "ωB97M-V against r²SCAN+rVV10": {"on_each_member's_sign": {"agree": 3, "disagree": 0}, "on_each_pair's_order": {"agree": 3, "disagree": 0}, "mean_difference": 0.0833, "mean_absolute_difference_as_percent_of_the_mean_size": 4.4, "mean_absolute_difference_in_changes_between_members_as_percent_of_their_mean_size": 8.5}, "RPBE against r²SCAN+rVV10": {"on_each_member's_sign": {"agree": 3, "disagree": 0}, "on_each_pair's_order": {"agree": 3, "disagree": 0}, "mean_difference": 0.943, "mean_absolute_difference_as_percent_of_the_mean_size": 50.0, "mean_absolute_difference_in_changes_between_members_as_percent_of_their_mean_size": 6.6}}}]}